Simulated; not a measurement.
{"formula": "Rb3Er3PaS8", "space_group": "R-3m", "property": "band gap", "method": {"name": "HSE06, without phonons or spin–orbit coupling", "program": "our DFT code", "known_error": "We have no test on such magnets, and in our tests on four magnetic dioxides of actinides HSE06 missed the measured gap by 0.3 eV on average."}, "notes": ["Whether the gap is direct is judged in the zone of the magnetic cell, which is twice as large as the crystal's primitive cell and folds its bands.", "Real 4f levels can lie within the gap, and absorb light below it.", "Spin–orbit coupling, which is left out, splits a partly filled f shell, and may change this gap markedly.", "The remaining notes are on the crystal's structure and ground state.", "Few compounds of Pa have been made, so a missing competing phase is likelier than usual.", "Er is calculated as trivalent, with its 4f electrons held in the core, so their moment and levels are left out. Its PAW file is pslibrary's, regenerated with an added f projector that was set by agreement with VASP.", "A partly filled 5f shell has several states in r²SCAN, and a calculation can end in one that is up to 0.1 eV per atom above the lowest, with another gap and another ranking of the magnetic orders.", "r²SCAN puts the filled 5f levels of protactinium too high and the empty ones too low, so the real gap may be much wider than r²SCAN's.", "The ground state's values with spin–orbit coupling are our DFT code's without it, plus the changes that VASP finds in r²SCAN, since our DFT code can't add it with our PAW files that hold 4f electrons in the core.", "r²SCAN+rVV10 can choose the wrong magnetic order, or give one to a crystal that really has none."], "caution": "The crystal's structure or ground state is in some doubt; see the notes after the results.", "values": {"band_gap_eV": 1.87, "gap_type": "direct", "least_direct_gap_eV": 1.87, "band_gap_with_spin_orbit_eV": null}, "structure": {"cell": {"a": 7.981, "c": 23.112}, "sites": [["Rb", "9d", 0.5, 0, 0.5], ["Er", "9e", 0.5, 0, 0], ["Pa", "3a", 0, 0, 0], ["S", "6c", 0, 0, 0.2701], ["S", "18h", 0.1675, 0.8325, 0.0634]], "relaxed_in": "r²SCAN+rVV10", "starting_structure": "a calculated one from the Alexandria database"}, "ground_state": {"method": "r²SCAN+rVV10", "program": "our DFT code", "energy_above_hull_meV_per_atom": 11, "band_gap_eV": 0.58, "band_gap_with_spin_orbit_eV": 0.49, "magnetic_order_without_4f_moments": "antiferromagnetic", "kind_of_order_is_decided_in_this_method": false}, "notes_on_the_results": {"notes": ["HSE06 with spin–orbit coupling isn't set up here for magnets. The change that the coupling makes in VASP's r²SCAN would leave a gap of 1.78 eV, but what it does to this partly filled shell there needn't hold in HSE06.", "The remaining notes are on the crystal's structure and ground state.", "The ground state's moments on protactinium are the spins alone, without the orbital moments that spin–orbit coupling brings. The real moments on protactinium, and their order, may be quite different, or they may vanish.", "The magnetic order is undecided, since the lowest states are too close to rank with confidence. The spins lie 8.0 Å or more apart and hardly couple, so they would be paramagnetic at all but the lowest temperatures.", "The gap depends on the order: in r²SCAN+rVV10 and on the same k-points, another state, with a net moment of 1.0 μB per formula unit, has a gap that is 0.06 eV narrower.", "The ground state's band edges weren't searched for again with spin–orbit coupling, so its gap with that may be too wide."]}, "run_times": {"this_property": ["Our DFT code, HSE06 single point with band energies, 2 runs (30 atoms, 15 k-points, bands at 5 k-points, spin-polarised): 12 to 28 min each on 32 vCPUs (Intel Xeon).", "Our DFT code, PBEsol+U single point, 2 runs (30 atoms, 4 k-points, spin-polarised): 33 s to 5.1 min each on 4 vCPUs (Intel Xeon).", "Our DFT code, PBEsol+U search for the lowest filling of the orbitals (30 atoms, 4 k-points, spin-polarised, light settings): 51 s on 4 vCPUs (Intel Xeon).", "Together these used 22 vCPU-hours."]}}